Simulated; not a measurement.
{"formula": "MoC", "space_group": "P6_3/mmc", "property": "the elastic constants, and the bulk, shear and Young's moduli, in a hybrid", "method": {"name": "small strains in a hybrid, starting from the crystal as relaxed in r²SCANh", "program": "dft", "run_in": "r²SCANh", "as_run": ["The DFT code strained the relaxed crystal in r²SCANh. Its stresses are corrected for a coarse k-mesh by runs of r²SCAN. r²SCAN has next to no gap there, so a second coarse mesh checks that correction. With unscreened exchange a metal's shear constants may be further off."], "in_general": "The crystal is strained slightly along each independent direction, in the hybrid that relaxed it and its own magnetic order. Each cell's atoms are relaxed on a coarse k-mesh, and r²SCAN's change of stress on a fine one corrects for that, except in a magnetic or correlated insulator, or where a strain nearly closes r²SCAN's gap. The moduli are Hill's means at 0 K. The DFT code relaxes the crystal and each strained cell's atoms, and gives the stresses. Our own scripts combine them and fit the constants.", "caveats": ["Those differ slightly, which adds to the error of any difference between the runs, and can by itself fail a check."]}, "caution": "Some of these results are doubtful; see the notes after them.", "values": {"bulk_modulus_in_GPa": 364, "shear_modulus_in_GPa": 146, "Young's_modulus_in_GPa": 387}, "structure": {"cell": {"a": 3.024, "c": 10.466}, "sites": [["Mo", "4f", "1/3", "2/3", 0.619], ["C", "2a", 0, 0, 0], ["C", "2c", "1/3", "2/3", 0.25]], "relaxed_in": "r²SCANh", "starting_structure": "a calculated one from the Materials Project"}, "notes_on_the_results": {"notes": ["The DFT code strained the relaxed crystal in r²SCANh. Its stresses are corrected for a coarse k-mesh by runs of r²SCAN. r²SCAN has next to no gap there, so a second coarse mesh checks that correction. With unscreened exchange a metal's shear constants may be further off.", "Elastic constants in GPa (atoms relaxed under strains of about 2%, x along a and y in the plane of a and b): C₁₁ = 574, C₁₂ = 168, C₁₃ = 320, C₃₃ = 535, C₄₄ = 137.", "A polycrystal, by Hill's mean: bulk modulus 364 GPa, shear modulus 146 GPa, Young's modulus 387 GPa, Poisson's ratio 0.32.", "With 243 k-points on the coarse mesh in place of 192, the bulk and shear moduli are 364 and 139 GPa, and single strains' stiffnesses move by up to 18%.", "Held at r²SCANh's lattice and not its own, and with its atoms relaxed, r²SCAN gives a bulk modulus of 364 GPa and a shear modulus of 150 GPa."], "on_the_method": {"caveats": ["With 243 k-points on the coarse mesh in place of 192, the bulk and shear moduli are 364 and 139 GPa, and single strains' stiffnesses move by up to 18%."]}}, "run_times": {"this_calculation": ["r²SCAN relaxation in a fixed cell for the elastic constants, 5 runs (8 atoms, 3,388 k-points): from 11 s (2 steps) to 2.0 min (7 steps) on 16 vCPUs, summing to 3.9 min.", "r²SCANh relaxation in a fixed cell for the elastic constants, 4 runs (8 atoms, 192 k-points): from 24 s (1 step) to 2.5 min (5 steps) on 16 vCPUs, summing to 5.4 min.", "r²SCAN single point for the elastic constants, 8 runs (8 atoms): from 4 s (192 k-points) to 6 s (243 k-points) on 4 vCPUs (AMD EPYC), summing to 38 s.", "r²SCAN single point for the elastic constants, 2 runs (8 atoms, 3,388 k-points): 8 to 9 s each on 4 vCPUs (AMD EPYC).", "r²SCAN single point for the elastic constants, 2 runs (8 atoms, 3,388 k-points): 10 to 20 s each on 16 vCPUs.", "r²SCANh single point for the elastic constants, 4 runs (8 atoms, 243 k-points): 16 to 61 s each on 16 vCPUs (AMD EPYC), summing to 2.4 min.", "Together these used 3.3 vCPU-hours."]}}